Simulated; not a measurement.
{"formula": "Ba3ThSe7", "space_group": "Imm2", "property": "formation and cohesive energy", "units": {"formation energy": "eV per atom", "cohesive energy": "eV per atom"}, "notes": ["These energies are for 0 K, without zero-point motion, and without spin–orbit coupling unless their method names it.", "The starting structure is a calculated one from the Materials Project, with 11 atoms in the primitive cell.", "A method without structure_from relaxed the crystal itself. Its time sums all of its runs on this crystal, with any search of magnetic orders. A method with structure_from starts from that ground state, whose runs its time leaves out, and so does one with relaxed_again_from, which then relaxes the crystal by its own method. Runs on elements and free atoms, which many crystals share, are mostly left out too. Machines differ, so like runs' times can differ severalfold. K-points are counted before symmetry."], "calculated": {"the local density approximation": [{"method": "LDA", "program": "our DFT code", "notes": ["Its PAW files were made for PBE, and in tests two programs' LDA formation energies typically differed by 0.01 eV per atom, and by 0.02 in oxides."], "values": {"formation energy": -1.677}, "vCPU_hours": 0.17, "longest_run": "Our DFT code, LDA relaxation (11 atoms, 72 k-points, 6 steps): 40 s on 4 vCPUs (Intel Xeon)"}], "GGAs": [{"method": "AM05", "program": "VASP 6.6.1", "values": {"formation energy": -1.645}}, {"method": "BLYP", "program": "our DFT code", "values": {"formation energy": -1.708}, "vCPU_hours": 0.12, "longest_run": "Our DFT code, BLYP relaxation (11 atoms, 72 k-points, 7 steps): 48 s on 4 vCPUs (Intel Xeon)"}, {"method": "PBE", "program": "VASP 6.6.1", "values": {"formation energy": -1.661}}, {"method": "PBE", "program": "our DFT code", "values": {"formation energy": -1.662}, "vCPU_hours": 0.1, "longest_run": "Our DFT code, PBE relaxation (11 atoms, 72 k-points, 5 steps): 39 s on 4 vCPUs (Intel Xeon)"}, {"method": "PBEsol", "program": "our DFT code", "values": {"formation energy": -1.661}, "vCPU_hours": 0.15, "longest_run": "Our DFT code, PBEsol single point with band energies (11 atoms, 72 k-points, bands at 78 k-points): 42 s on 4 vCPUs (Intel Xeon)"}, {"method": "PBEsol", "program": "VASP 6.6.1", "values": {"formation energy": -1.659}}, {"method": "revPBE", "program": "our DFT code", "values": {"formation energy": -1.609}, "vCPU_hours": 0.11, "longest_run": "Our DFT code, revPBE relaxation (11 atoms, 72 k-points, 6 steps): 43 s on 4 vCPUs (Intel Xeon)"}, {"method": "RPBE", "program": "our DFT code", "values": {"formation energy": -1.595}, "vCPU_hours": 0.086, "longest_run": "Our DFT code, RPBE single point with band energies (11 atoms, 32 k-points, bands at 57 k-points): 20 s on 4 vCPUs (AMD EPYC)"}], "GGAs with dispersion forces": [{"method": "BEEF-vdW", "program": "VASP 6.6.1", "values": {"formation energy": -1.699}}, {"method": "optB86b-vdW", "program": "VASP 6.6.1", "values": {"formation energy": -1.706}}, {"method": "optB88-vdW", "program": "VASP 6.6.1", "values": {"formation energy": -1.742}}, {"method": "rev-vdW-DF2", "program": "VASP 6.6.1", "values": {"formation energy": -1.696}}, {"method": "rVV10", "program": "VASP 6.6.1", "values": {"formation energy": -1.664}}, {"method": "vdW-DF-cx", "program": "VASP 6.6.1", "values": {"formation energy": -1.693}}, {"method": "vdW-DF2", "program": "VASP 6.6.1", "values": {"formation energy": -1.74}}, {"method": "vdW-DF3-opt2", "program": "VASP 6.6.1", "values": {"formation energy": -1.693}}], "meta-GGAs": [{"method": "LAK", "program": "VASP 6.6.1", "values": {"formation energy": -1.868}}, {"method": "MS2", "program": "VASP 6.6.1", "values": {"formation energy": -1.775}}, {"method": "revTPSS", "program": "VASP 6.6.1", "notes": ["In our tests this functional took one or more elements, which it isn't run on, to energies that seem too low by over 0.1 eV per atom. A compound could do the same."], "values": {"formation energy": -1.767}}, {"method": "r²SCAN", "program": "our DFT code", "values": {"formation energy": -1.916, "cohesive energy": 4.62}, "vCPU_hours": 0.13, "longest_run": "Our DFT code, r²SCAN single point (11 atoms, 135 k-points): 22 s on 4 vCPUs (AMD EPYC)"}, {"method": "r²SCAN", "program": "VASP 6.6.1", "values": {"formation energy": -1.915, "cohesive energy": 4.62}}, {"method": "r²SCAN+D4", "program": "our DFT code", "values": {"formation energy": -1.915}, "vCPU_hours": 0.14, "longest_run": "Our DFT code, r²SCAN+D4 single point with band energies (11 atoms, 32 k-points, bands at 28 k-points): 33 s on 4 vCPUs (Intel Xeon)"}, {"method": "r²SCAN+rVV10", "program": "our DFT code", "values": {"formation energy": -1.92, "cohesive energy": 4.82}, "vCPU_hours": 0.24, "longest_run": "Our DFT code, r²SCAN+rVV10 relaxation (11 atoms, 32 k-points, 6 steps): 40 s on 4 vCPUs (AMD EPYC)"}, {"method": "r²SCAN-L", "program": "VASP 6.6.1", "notes": ["In our tests this functional took one or more elements, which it isn't run on, to energies that seem too low by over 0.1 eV per atom. A compound could do the same."], "values": {"formation energy": -1.847}}, {"method": "SCAN", "program": "VASP 6.6.1", "values": {"formation energy": -1.876}}, {"method": "r²SCAN+rVV10, corrected for spin–orbit coupling", "program": "our DFT code", "structure_from": "r²SCAN+rVV10", "spin_orbit_shift_from": {"formation energy": "r²SCAN+rVV10+SOC in our DFT code"}, "values": {"formation energy": -1.919}, "vCPU_hours": 0.098, "longest_run": "Our DFT code, r²SCAN+rVV10+SOC single point with band energies (11 atoms, 24 k-points, bands at 10 k-points): 22 s on 16 vCPUs (AMD EPYC)"}, {"method": "r²SCAN, corrected for spin–orbit coupling", "program": "our DFT code", "structure_from": "r²SCAN", "spin_orbit_shift_from": {"formation energy": "r²SCAN+SOC in our DFT code"}, "values": {"formation energy": -1.915}, "vCPU_hours": 0.067, "longest_run": "Our DFT code, r²SCAN+SOC single point with band energies (11 atoms, 24 k-points, bands at 9 k-points): 15 s on 16 vCPUs (AMD EPYC)"}], "hybrid functionals": [{"method": "B3LYP", "program": "our DFT code", "values": {"formation energy": -1.899}, "vCPU_hours": 1.2, "longest_run": "Our DFT code, B3LYP single point with band energies (11 atoms, 45 k-points, bands at 4 k-points): 3.0 min on 16 vCPUs (Intel Xeon)"}, {"method": "HSE06", "program": "our DFT code", "values": {"formation energy": -1.852}, "vCPU_hours": 0.68, "longest_run": "Our DFT code, HSE06 relaxation (11 atoms, 24 k-points, 6 steps): 56 s on 16 vCPUs (AMD EPYC)"}, {"method": "HSE06", "program": "VASP 6.6.1", "values": {"formation energy": -1.854}}, {"method": "HSE06+D3", "program": "our DFT code", "values": {"formation energy": -1.916}, "vCPU_hours": 0.67, "longest_run": "Our DFT code, HSE06+D3 relaxation (11 atoms, 24 k-points, 6 steps): 50 s on 16 vCPUs (AMD EPYC)"}, {"method": "HSEsol", "program": "our DFT code", "values": {"formation energy": -1.876}, "vCPU_hours": 1.8, "longest_run": "Our DFT code, HSEsol relaxation (11 atoms, 24 k-points, 5 steps): 4.3 min on 16 vCPUs (AMD EPYC)"}, {"method": "PBE0", "program": "our DFT code", "values": {"formation energy": -1.881}, "vCPU_hours": 0.73, "longest_run": "Our DFT code, PBE0 relaxation (11 atoms, 24 k-points, 6 steps): 68 s on 16 vCPUs (AMD EPYC)"}, {"method": "r²SCAN0", "program": "our DFT code", "values": {"formation energy": -2.04}, "vCPU_hours": 0.7, "longest_run": "Our DFT code, r²SCAN0 relaxation (11 atoms, 24 k-points, 6 steps): 74 s on 16 vCPUs (AMD EPYC)"}, {"method": "r²SCANh", "program": "our DFT code", "values": {"formation energy": -1.969}, "vCPU_hours": 0.59, "longest_run": "Our DFT code, r²SCANh relaxation (11 atoms, 24 k-points, 6 steps): 56 s on 16 vCPUs (AMD EPYC)"}, {"method": "HSE06, corrected for spin–orbit coupling", "program": "our DFT code", "structure_from": "HSE06", "spin_orbit_shift_from": {"formation energy": "r²SCAN+SOC in our DFT code"}, "values": {"formation energy": -1.851}, "vCPU_hours": 1.4, "longest_run": "Our DFT code, HSE06+SOC single point with band energies (11 atoms, 16 k-points, bands at 1 k-point): 2.4 min on 32 vCPUs (AMD EPYC)"}]}, "without_a_value": [{"methods": ["revPBE+D3 in our DFT code"]}, {"methods": ["r²SCAN+D3 in our DFT code"]}, {"methods": ["r²SCAN in ABINIT"], "why": "Our set-up doesn't run it."}, {"methods": ["PBE+D3 in our DFT code"]}, {"methods": ["OFR2 in VASP"], "why": "Our set-up doesn't run it."}]}